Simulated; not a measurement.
{"formula": "Ba2Pt6SbP", "space_group": "C2/m", "property": "orbital make-up of the electronic states", "method": {"name": "r²SCAN, with Löwdin's projections of the states", "program": "our DFT code", "known_error": "In our tests on 61 crystals, our DFT code and VASP agreed within 0.05 eV on a centre and 1 point on a share nine times in ten, but another choice of orbitals often changes a share by 10 to 60% of itself, and typically moves a centre by 0.1 eV, or by 0.3 for an early metal's d and 0.7 for a metal's p."}, "notes": ["Our DFT code projects the states on free atoms' orbitals, made orthogonal by Löwdin's method, and our own script averages over energy, so counts and shares are approximate.", "A shell's centre is the mean energy of the middle 80% of its filled states, over all its element's atoms, and its marks are the means around their 10% and 90% points. Its count includes its share of the bonds, so a formally empty shell has one too.", "Energies are from the Fermi level, and states are counted down to −12 eV, or −17 for Ba 5p, Sb 5s, Sb 5p and P 3p. A shell may have gaps between its marks, so its centre is a mean and needn't be a level. Weight in a distant band can pull a mark far out, and the centre too.", "Densities of states are of both spins, and are converged to about 5%, except beside narrow peaks and in dips. Those at the Fermi level are averaged over about 0.1 eV, so beside a steep edge they take in its tail.", "The rest of the states lies in shells that aren't named, such as most elements' outer s, or in no orbital, as between the atoms. Most metals' empty p shells aren't projected on, so their neighbours' counts and shares take in part of that weight.", "The empty d shell of Ba is projected on for the shares, and not for the counts.", "The d shell of Ba is wide enough to take in part of the neighbours' states, so its weight at the Fermi level can be too high.", "These states are calculated without spin–orbit coupling, which would split Ba 5p, Pt 5d and Sb 5p."], "values": {"filled_shells": {"Ba 5p": {"electrons_per_atom": 6.0, "centre_eV": -13.49, "lower_mark_eV": -13.7, "upper_mark_eV": -12.8}, "Pt 5d": {"electrons_per_atom": 9.1, "centre_eV": -3.24, "lower_mark_eV": -5.4, "upper_mark_eV": -1.6}, "Sb 5s": {"electrons_per_atom": 1.6, "centre_eV": -10.72, "lower_mark_eV": -11.6, "upper_mark_eV": -5.5}, "Sb 5p": {"electrons_per_atom": 3.7, "centre_eV": -4.23, "lower_mark_eV": -7.2, "upper_mark_eV": -0.9}, "P 3p": {"electrons_per_atom": 3.6, "centre_eV": -5.41, "lower_mark_eV": -8.1, "upper_mark_eV": -1.3}}, "states_at_the_fermi_level_per_eV_per_atom": 0.37, "mean_states_per_eV_per_atom_in_ranges_from_the_fermi_level": {"−1.5 to 0 eV": 0.44, "−0.3 to 0 eV": 0.34, "0 to 0.3 eV": 0.34, "0 to 1.5 eV": 0.4}, "shares_at_the_fermi_level_percent": {"Pt 5d": 45, "Ba 5d": 14, "Sb 5p": 10, "P 3p": 7, "Sb 5s": 1, "the rest": 22}, "states_at_the_fermi_level_per_eV_per_atom_of_its_element": {"Ba 5d": 0.26, "Pt 5d": 0.28, "Sb 5s": 0.046, "Sb 5p": 0.38, "P 3p": 0.24}}, "structure": {"cell": {"a": 11.903, "b": 5.786, "c": 7.992, "beta": 126.19}, "sites": [["Ba", "4i", 0.2555, 0, 0.819], ["Pt", "4i", 0.2563, 0, 0.357], ["Pt", "8j", 0.042, 0.2532, 0.3087], ["Sb", "2a", 0, 0, 0], ["P", "2d", 0, 0.5, 0.5]], "relaxed_in": "r²SCAN", "starting_structure": "a calculated one from the Alexandria database"}, "ground_state": {"method": "r²SCAN", "program": "our DFT code", "energy_above_hull_meV_per_atom": 60, "magnetic_order": "none"}, "notes_on_the_results": {"notes": ["Within 1.5 eV of the Fermi level the density of states, per eV and atom and averaged over about 0.1 eV, is highest (1.15) at the lower end of that range. Within 1.5 eV of the Fermi level it is lowest (0.25) at −0.75 eV."]}, "run_times": {"this_property": ["Our DFT code, r²SCAN single point with density of states, 2 runs (10 atoms, 7×7×7 k-mesh, 13×13×13 k-mesh for the density of states): 58 to 78 s each on 16 vCPUs (AMD EPYC).", "Of these, the runs added for the analysis of the shells (methods run: r²SCAN) used 21 vCPU-minutes.", "Of these, the runs added for the analysis of the Fermi level (methods run: r²SCAN) used 15 vCPU-minutes.", "A calculation may also rest on runs that weren't added for it."]}}